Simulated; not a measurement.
{"formula": "GeB4O7", "space_group": "Pmn2_1", "property": "lattice thermal conductivity", "of": {"temperature_K": 300}, "method": {"name": "the phonons' Boltzmann equation with three-phonon, four-phonon and isotope scattering, and wave-like tunnelling between branches, on forces from r²SCAN", "program": "The DFT code, phono3py 4.13 and FourPhonon 1.3, with our own scripts for the force constants", "known_error": "Our test against measurement left out runs that failed such a check."}, "notes": ["The crystal is taken as perfectly ordered, and any mixing of its elements on one kind of site, as in a solid solution, would usually lower the conductivity, and greatly if their masses differ widely.", "Wavevectors q are in the reciprocal axes of the conventional cell.", "The remaining notes are on the crystal's structure and ground state.", "The gap in r²SCAN is typically 20 to 30% too narrow, by our tests."], "caution": "Some of these results are doubtful; see the notes after them.", "structure": {"cell": {"a": 10.705, "b": 4.404, "c": 4.212}, "sites": [["Ge", "2a", 0, 0.1745, 0], ["B", "4b", 0.1227, 0.6724, 0.3801], ["B", "4b", 0.2496, 0.8264, 0.8468], ["O", "2a", 0, 0.7861, 0.2727], ["O", "4b", 0.135, 0.3509, 0.2941], ["O", "4b", 0.1413, 0.7128, 0.7086], ["O", "4b", 0.2215, 0.8655, 0.2027]], "relaxed_in": "r²SCAN", "starting_structure": "a calculated one from the Alexandria database"}, "values": {"conductivity_W_per_m_K": null}, "ground_state": {"method": "r²SCAN", "program": "dft", "energy_above_hull_meV_per_atom": 33, "magnetic_order": "none"}, "notes_on_the_results": {"notes": ["The conductivity isn't settled, since the mesh of phonons is too coarse for it.", "The solution itself came to 14.8 W/(m K), as a mean over directions. That and the figures below may be far off, and count as no values. The force constants were fitted to the forces in 70 randomly displaced supercells, with Born charges found by perturbation theory with r²SCAN.", "By direction, the solution came to 11.3 W/(m K) along a, 17.9 along b and 15.4 along c.", "The heat capacity is 2.57 MJ/(m³ K). In displacements as large as classical thermal motion's, the cubic forces are 10% of the harmonic ones. The strongest bonds set that figure, which says little of a loosely held atom. Over all the modes, most of which carry little heat, the phonons' widths are on average 0.8% of their frequencies. Four-phonon collisions make 3% of the scattering of those that carry the heat.", "Half of the heat is carried by phonons below 80 cm⁻¹, and nine tenths below 368, in a spectrum that reaches 1349. Half is carried by free paths of over 110 nm, in modes that hold 0.40% of the heat capacity. Half is carried by phonons that are faster than 4.9 km/s, and half by those that live longer than 18 ps. These medians follow whichever modes still carry the heat, so more scattering can raise them.", "By frequency, in steps of 100 cm⁻¹ from zero, the shares of the heat are 62, 13, 9, 7, 3 and 3%, with 3% above 600. By branch, counted from the lowest at each wavevector, the first 6 carry 28, 24, 14, 3, 3 and 0%, and the other 66 together 28%.", "These are the 8 modes with the largest shares of the heat on this mesh of 243 wavevectors, each with its number of equivalent wavevectors, its frequency, speed and lifetime, and their joint share: branch 1 at q = (0, 1/9, 0), ×2, 44 cm⁻¹, 5.0 km/s, 140 ps, 6.6%; branch 3 at q = (0, 1/9, 0), ×2, 76 cm⁻¹, 8.2 km/s, 43 ps, 5.4%; branch 1 at q = (1/3, 0, 0), ×2, 58 cm⁻¹, 5.4 km/s, 65 ps, 5.1%; branch 2 at q = (0, 0, 1/9), ×2, 49 cm⁻¹, 5.3 km/s, 86 ps, 5.0%; branch 3 at q = (0, 0, 1/9), ×2, 80 cm⁻¹, 8.1 km/s, 32 ps, 4.3%; branch 2 at q = (0, 1/9, 0), ×2, 49 cm⁻¹, 5.6 km/s, 59 ps, 3.6%; branch 1 at q = (0, 0, 1/9), ×2, 46 cm⁻¹, 4.9 km/s, 72 ps, 3.5%; branch 1 at q = (1/3, 1/9, 0), ×4, 70 cm⁻¹, 4.9 km/s, 36 ps, 3.5%. The modes nearest Γ also stand for the longer waves that the mesh misses, so their shares, and those of the lowest frequencies, depend on the mesh.", "It would be 3% higher without four-phonon scattering, 3% higher with one isotope of each element, and 1% lower by relaxation times, which treat every collision as resisting the flow. Tunnelling between modes gives 3% of it, or 0.48 W/(m K), which is left out of the shares of the heat above. Our own correction for the longest sound waves, which phono3py's mesh samples poorly, gives 21% of the conductivity. In grains of 100 nm, whose walls scatter every phonon, it is 7.81 W/(m K), or 53% as much. That includes 0.49 W/(m K) of tunnelling, which was calculated again with the walls' scattering added to the modes' widths. Of the heat in those grains, tunnelling aside, half is carried below 179 cm⁻¹ and nine tenths below 508, and the lowest three branches carry 40%. With tunnelling, the conductivity within such a grain is 5.97 W/(m K) along a, 9.03 along b and 8.42 along c. Tunnelling isn't calculated again for the mean values without four-phonon scattering and with one isotope of each element, but is held at 0.48 W/(m K).", "By the fitted force constants, the lowest optical mode at Γ is 112 cm⁻¹, moving the atoms mostly along b, with 98% of its kinetic energy on Ge; and the lowest mode of the waves that double the cell, at q = (1/2, 0, 0), is 82 cm⁻¹, moving the atoms mostly along b, with 57% of its kinetic energy on Ge, 31% on O and 12% on B. A mode can be low because its atoms are heavy, so these shares needn't show which atom is held most loosely.", "A separate calculation of its harmonic spectrum, by frozen waves, found no imaginary mode at its own wavevectors."]}, "run_times": {"this_property": ["Drawing of randomly displaced supercells: 3 s on 4 vCPUs (Intel Xeon).", "r²SCAN single point, 70 runs: from 6 s (72 atoms, 2×2×2 k-mesh) to 26 s (120 atoms, 2×2×2 k-mesh) on 16 vCPUs (AMD EPYC), summing to 13 min.", "r²SCAN single point, 4 runs: from 12 s (72 atoms, 6 k-points) to 16 s (120 atoms, 2 k-points) on 4 vCPUs (AMD EPYC), summing to 57 s.", "r²SCAN DFPT permittivity and Born charges with their ground state (24 atoms, 60 k-points, further k-points of its own for the field's response): 13 s on 16 vCPUs (AMD EPYC).", "phono3py and FourPhonon, phonon Boltzmann transport with three-phonon scattering and randomly sampled four-phonon processes, after a fit of force constants to given forces (24 atoms, 243 three-phonon q-points): 14 min on 16 vCPUs (AMD EPYC).", "Together these used 7.4 vCPU-hours."]}}